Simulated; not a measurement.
{"formula": "Sc3FePd2", "space_group": "P4/mmm", "property": "magnetic ordering temperature, exchange couplings and magnons", "method": {"name": "r²SCAN linear response, with a classical Monte Carlo", "program": "The DFT code and UppASD 6.0.2"}, "notes": ["The spins are turned slightly, with all the electrons free to relax, and the energy is mapped on E = −Σ J e·e over pairs of unit vectors, so a positive J favours parallel spins.", "The Curie–Weiss temperature is much rougher than an ordering temperature, and can have the wrong sign where couplings compete.", "A coupling's neighbours are the number of such pairs that an atom of its first site has, on average.", "An element's sites are numbered as they come in the structure.", "The remaining notes are on the crystal's structure and ground state.", "r²SCAN puts the magnetic metals Cr, Fe and Co too low in energy beside many of their compounds, so one that has been made can seem unstable, most of all where that element is among its competing phases.", "r²SCAN can give a metal moments that are too large, or that the real one lacks, and can choose the wrong order."], "caution": "Some of these results are doubtful; see the notes after them.", "values": {"curie_temperature_K": 756, "mean_field_temperature_K": 1040, "curie_weiss_temperature_K": 1040, "model_keeps_the_order": true, "magnon_bandwidth_meV": 708, "spin_wave_stiffness_meV_Å2": 1820, "exchange_stiffness_pJ_per_m": 8.5, "mean_spins_with_what_they_induce_μB": {"Fe": 1.21}, "chief_couplings": [{"pair": "Fe–Fe", "distance_Å": 3.26, "neighbours": 4, "J_meV": 47.5}, {"pair": "Fe–Fe", "distance_Å": 4.62, "neighbours": 4, "J_meV": 2.9}, {"pair": "Fe–Fe", "distance_Å": 6.53, "neighbours": 4, "J_meV": 11.1}, {"pair": "Fe–Fe", "distance_Å": 7.3, "neighbours": 8, "J_meV": -1.0}, {"pair": "Fe–Fe", "distance_Å": 9.77, "neighbours": 2, "J_meV": 16.8}]}, "structure": {"cell": {"a": 3.264, "c": 9.772}, "sites": [["Sc", "1a", 0, 0, 0], ["Sc", "2g", 0, 0, 0.3414], ["Fe", "1d", 0.5, 0.5, 0.5], ["Pd", "2h", 0.5, 0.5, 0.1639]], "relaxed_in": "r²SCAN", "starting_structure": "a calculated one from the Alexandria database"}, "ground_state": {"method": "r²SCAN", "program": "dft", "energy_above_hull_meV_per_atom": 68, "magnetic_order": "ferromagnetic"}, "notes_on_the_results": {"notes": ["In this calculation it is a metal. The moment on Sc2 (0.42 μB) counts as induced, and not as a spin. Induced moments are by Hirshfeld's partitioning.", "All of one atom's couplings add up to: Fe +268 meV. The model fades them out between 12 and 24 Å, and each sum is of the faded ones, though the chief couplings are given whole.", "In the model this order is stable against every small turn, so no spiral, canting or other order lies lower.", "The magnons are from linear spin-wave theory without anisotropy. The higher magnons would be broadened by the electrons' spin flips.", "The response is on a k-mesh of 1,125 points, with a smearing of 0.1 eV.", "A metal's distant couplings converge slowly. In our test on 142 metals of up to 16 atoms, by the force theorem, a k-mesh 1.5 times as fine, with the couplings faded out by 36 Å, changed the mean-field temperature by a median 1%. It changed those stiffnesses and magnon speeds that we would give as values by a median 3%, and one in ten by over 14%, and it reversed the order's stability against small turns in 9 of the metals."]}, "run_times": {"this_property": ["r²SCAN single point (6 atoms, 128 k-points, spin-polarised, light settings): 6 s on 4 vCPUs (AMD EPYC).", "r²SCAN single point with exchange couplings (6 atoms, 1,125 k-points, spin-polarised): 11 min on 4 vCPUs (Intel Xeon).", "UppASD, classical Heisenberg Monte Carlo temperature scan with the model's ground state and spin waves (1 spin and 294 couplings per cell, supercells of some thousands of spins): 5.3 min on 2 vCPUs (AMD EPYC).", "Together these used 54 vCPU-minutes."]}}